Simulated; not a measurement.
{"formula": "MnPd3As2", "space_group": "P-1", "property": "Bader charges", "method": {"name": "r²SCAN, with Bader's analysis of the density", "program": "our DFT code", "known_error": "In our tests on over 100 crystals, our DFT code's and VASP's mean charges of an element differed by 0.01 e in the median, and by about 0.3 e at most, in perchlorates, where our DFT code's match a calculation with all the electrons."}, "notes": ["Sites are numbered by element in the order of the structure's list, and are given only where an element's atoms differ by 0.05 e or more.", "A Bader charge is not an oxidation state: in a salt it's usually smaller, and in an alloy it also counts how the atoms share the space.", "Our own script averages the atoms' charges, and gives any maximum of the density on a bond between two like atoms of a non-metal or metalloid to those atoms.", "Electrons between the atoms, as in an electride, count as an atom's unless the density has a maximum there.", "The remaining notes are on the crystal's structure and ground state.", "r²SCAN can give a metal moments that are too large, or that the real one lacks, and can choose the wrong order."], "values": {"mean_charges_e": {"Mn": 0.81, "Pd": -0.15, "As": -0.18}, "charges_of_unlike_sites_e": {"Pd1": -0.14, "Pd2": -0.12, "Pd3": -0.18}, "mean_basin_volumes_Å3": {"Mn": 10.8, "Pd": 16.4, "As": 17.1}}, "structure": {"cell": {"a": 5.517, "b": 5.522, "c": 6.895, "alpha": 71.11, "beta": 71.21, "gamma": 85.35}, "sites": [["Mn", "2i", 0.0052, 0.2515, 0.4995], ["Pd", "2i", 0.1097, 0.3642, 0.8345], ["Pd", "2i", 0.3819, 0.1392, 0.156], ["Pd", "2i", 0.488, 0.745, 0.5148], ["As", "2i", 0.1294, 0.8894, 0.7801], ["As", "2i", 0.3613, 0.6177, 0.2222]], "relaxed_in": "r²SCAN", "starting_structure": "a calculated one from the Alexandria database"}, "ground_state": {"method": "r²SCAN", "program": "our DFT code", "energy_above_hull_meV_per_atom": 90, "magnetic_order": "antiferromagnetic"}, "notes_on_the_results": {"notes": ["The remaining notes are on the crystal's structure and ground state.", "The crystal's relaxation began in space group Ibam with 12 atoms in the primitive cell, and didn't keep that symmetry."]}, "run_times": {"this_property": ["Our DFT code, r²SCAN single point with Bader charges (24 atoms, 256 k-points, spin-polarised): 6.3 min on 16 vCPUs (Intel Xeon)."]}}